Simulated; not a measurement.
{"formula": "Y2Pd5Au5", "space_group": "C2/m", "property": "Bader charges", "method": {"name": "r²SCAN, with Bader's analysis of the density", "program": "our DFT code", "known_error": "In our tests on over 100 crystals, our DFT code's and VASP's mean charges of an element differed by 0.01 e in the median, and by about 0.3 e at most, in perchlorates, where our DFT code's match a calculation with all the electrons."}, "notes": ["Sites are numbered by element in the order of the structure's list, and are given only where an element's atoms differ by 0.05 e or more.", "A Bader charge is not an oxidation state: in a salt it's usually smaller, and in an alloy it also counts how the atoms share the space.", "Our own script averages the atoms' charges, and gives any maximum of the density on a bond between two like atoms of a non-metal or metalloid to those atoms.", "Electrons between the atoms, as in an electride, count as an atom's unless the density has a maximum there.", "The values leave out spin–orbit coupling."], "structure": {"cell": {"a": 12.109, "b": 4.149, "c": 9.28, "beta": 114.98}, "sites": [["Y", "4i", 0.0838, 0, 0.7478], ["Pd", "2a", 0, 0, 0], ["Pd", "4i", 0.1672, 0, 0.4947], ["Pd", "4i", 0.2556, 0, 0.2533], ["Au", "2d", 0, 0.5, 0.5], ["Au", "4i", 0.3366, 0, 0.9956], ["Au", "4i", 0.4068, 0, 0.7443]], "relaxed_in": "r²SCAN", "starting_structure": "a calculated one from the Alexandria database"}, "values": {"mean_charges_e": {"Y": 1.8, "Pd": -0.24, "Au": -0.48}, "charges_of_unlike_sites_e": {"Pd1": -0.17, "Pd2": -0.24, "Pd3": -0.27, "Au1": -0.63, "Au2": -0.48, "Au3": -0.4}, "mean_basin_volumes_Å3": {"Y": 13.1, "Pd": 17.2, "Au": 19.8}}, "ground_state": {"method": "r²SCAN", "program": "our DFT code", "energy_above_hull_meV_per_atom": 30, "magnetic_order": "none"}, "run_times": {"this_property": ["Our DFT code, r²SCAN single point with Bader charges (12 atoms, 480 k-points): 22 s on 16 vCPUs (AMD EPYC)."]}}